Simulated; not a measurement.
{"formula": "BiOTeSe2", "space_group": "P4/nmm", "property": "relaxed structure and formation energy", "method": {"name": "r²SCAN", "program": "dft", "known_error": "On compounds other than oxides and halides in our tests, it missed measured formation enthalpies by 0.06 eV per atom and volumes by 1.6% on average. Its competing phases and elements may have used any of our builds. Put on one zero, their energies agreed within 0.13 meV per atom in nine of ten, but about one magnetic run in fifty ended in another state."}, "notes": ["A learned potential took the relaxation's first steps, and DFT finished it. No distortion of lower symmetry was looked for, except any that an order of spins or orbitals brings, so the crystal may be unstable against one.", "The values with spin–orbit coupling rest on a further run, with no atom moved. All the others leave it out. In our tests on four compounds of Pb, formation energies lay 0.12 eV per atom below measured enthalpies on average without the coupling, and 0.03 below with it.", "The hull is built from a list of measured and predicted phases of these elements, in the same method. Most of those were relaxed by a learned potential and then loosely by DFT, which in a few left the potential's cell as it was.", "Without spin–orbit coupling, which lowers free atoms of Tl, Pb, Bi and Po, the cohesive energy is too high.", "The states at the Fermi level are averaged over about 0.1 eV.", "A label such as Se1 counts that element's sites, in the structure's order.", "Our list of phases has no other structure of this formula, so none was compared."], "values": {"formation_energy_eV_per_atom": -0.506, "energy_above_hull_meV_per_atom": 38, "cohesive_energy_eV_per_atom": 3.0, "band_gap_eV": 0.0, "states_at_fermi_level_per_eV_per_atom": 0.14, "unenhanced_sommerfeld_coefficient_mJ_per_K2_per_mol_of_atoms": 0.34, "density_g_per_cm3": 7.36, "volume_Å3_per_atom": 23.03, "magnetic_order": "none", "formation_energy_with_spin_orbit_eV_per_atom": -0.417, "band_gap_with_spin_orbit_eV": 0.0, "states_at_fermi_level_with_spin_orbit_per_eV_per_atom": 0.16, "dimensions_of_bonding": 3, "is_polar": false, "nearest_neighbours_Å": {"Bi–O": 2.37, "Te–Se": 2.57}, "neighbours": {"Bi": "4 O at 2.37 Å and 4 Se at 3.22 Å", "O": "4 Bi at 2.37 Å", "Te": "6 Se (1 at 2.57, 4 at 2.89 and 1 at 3.25 Å)", "Se1": "5 Te (4 at 2.89 and 1 at 3.25 Å)", "Se2": "1 Te at 2.57 Å and 4 Bi at 3.22 Å"}, "shortest_distances_of_other_pairs_Å": {"Bi–Bi": 3.77}, "lowest_mixture_of_other_formulas": [{"formula": "Bi2Se3", "space_group": "R-3m", "share_of_atoms": 0.357, "formation_energy_eV_per_atom": -0.431, "structure_is_from": "the Materials Project"}, {"formula": "Bi2O(TeO3)2", "space_group": "Pbcn", "share_of_atoms": 0.314, "formation_energy_eV_per_atom": -1.228, "structure_is_from": "the Materials Project"}, {"formula": "TeSe2", "space_group": "C2", "share_of_atoms": 0.229, "formation_energy_eV_per_atom": -0.011, "structure_is_from": "the Materials Project"}, {"formula": "Te2Se", "space_group": "C2", "share_of_atoms": 0.1, "formation_energy_eV_per_atom": -0.015, "structure_is_from": "our own calculations"}], "energy_above_that_mixture_meV_per_atom": 38}, "structure": {"origin_choice": 2, "cell": {"a": 4.075, "c": 13.865}, "sites": [["Bi", "2c", 0.25, 0.25, 0.0877], ["O", "2a", 0.75, 0.25, 0], ["Te", "2c", 0.25, 0.25, 0.6232], ["Se", "2c", 0.25, 0.25, 0.3887], ["Se", "2c", 0.25, 0.25, 0.8082]], "relaxed_in": "r²SCAN", "before_relaxation": {"source": "a calculated one from the Alexandria database", "space_group": "P4/nmm", "origin_choice": 2, "cell": {"a": 4.103, "c": 13.94}, "sites": [["Bi", "2c", 0.25, 0.25, 0.0884], ["O", "2a", 0.75, 0.25, 0], ["Te", "2c", 0.25, 0.25, 0.6204], ["Se", "2c", 0.25, 0.25, 0.3921], ["Se", "2c", 0.25, 0.25, 0.8072]]}}, "notes_on_the_results": {"notes": ["Through its 4 O and 4 Se, Bi shares faces with 4 Bi, edges with 4 Bi, and corners with 4 Bi and 4 Te. Through its 6 Se, Te shares edges with 8 Te, and corners with 4 Bi and 4 Te (Te–Se–Te 173°).", "The formation energy is relative to rhombohedral Bi, O₂ molecules, trigonal Te and trigonal Se.", "No moments survive from a start with parallel spins."]}, "run_times": {"relaxation_and_ground_state": ["The learned potential PET-MAD, first guess at the structure, which DFT may not use (10 atoms): 13 s on 4 vCPUs (AMD EPYC).", "r²SCAN single point, 3 runs (10 atoms): from 11 s (144 k-points, light settings) to 15 s (144 k-points, spin-polarised, light settings) on 4 vCPUs (AMD EPYC), summing to 38 s.", "r²SCAN relaxation, 2 runs (10 atoms): 11 s (243 k-points, 6 steps) and 12 s (392 k-points, 5 steps) on 16 vCPUs (AMD EPYC).", "r²SCAN single point with band energies (10 atoms, 196 k-points, bands at 111 k-points): 11 s on 16 vCPUs (AMD EPYC).", "r²SCAN single point with density of states (10 atoms, 147 k-points, 1,176-point k-mesh for the density of states): 10 s on 16 vCPUs (AMD EPYC).", "r²SCAN+SOC single point with density of states (10 atoms, 147 k-points, 1,176-point k-mesh for the density of states): 26 s on 16 vCPUs (AMD EPYC).", "Together these used 22 vCPU-minutes."]}}